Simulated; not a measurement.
{"formula": "SrMoO4", "space_group": "I4_1/a", "property": "doping limits", "method": {"name": "r²SCAN supercells of the charged native defects, at one k-point, corrected for their size, and set against HSE06's band edges", "program": "VASP 6.6.1, with our DFT code for the band edges and the permittivity, and pydefect 0.10.1 for the correction", "known_error": "Where two crystals' limits differed by 0.75 eV or more, the one with the lower value had reached the higher measured carrier density in 26 of 26 p-type pairs, mostly against three oxides, and 36 of 47 n-type ones, and in wide gaps the limits can be too hopeful by 0.7 eV or more."}, "notes": ["The limits are from vacancies of Sr, Mo and O; the vacancy of a whole MoO₄ ion; interstitial Sr, Mo and O; the antisites O on Sr, O on Mo, Sr on O, Mo on O, Mo on Sr and Sr on Mo. Net charges are in brackets, with any spin. With its electrons paired, each is taken at its usual charges, or, if it has none, at growing charges of both signs, up to one that is too great for it, and beyond 4 only as far as its ions' full charges lead. Unpaired electrons are tried where one of those states has a level for them. A listed state needn't be the defect's stable one anywhere in the gap, and at a high charge may include carriers that the host traps beside it. No molecular ion was calculated as an interstitial. The supercell has 60 atoms, and its images lie 10.4 Å apart. There, at one mean-value k-point, away from Γ, VASP relaxed 82 defect structures with PBEsol, and then, with r²SCAN, each defect's best at each charge that it held. A relaxation stops, often at its first step in the second functional, once it is predicted to gain under 4 meV more in the first or 8 meV in the second, and that gain is counted. One that runs out of steps may have up to 50 meV left. The size correction (after Kumagai and Oba) uses a static permittivity of 7.9 to 9.9 by axis.", "A limit is the Fermi level at which the first of these native defects costs nothing, and says nothing of whether a dopant dissolves or is shallow.", "Aligned by the mean electrostatic potential, HSE06's valence-band top lies 0.71 eV below r²SCAN's, and its conduction-band bottom 0.38 eV above r²SCAN's, whose gap is 4.15 eV with the supercell's settings. HSE06 can make a gap this wide too narrow, and both limits too hopeful. In our tests the limits were up to 0.7 eV too hopeful in main-group oxides and nitrides, and the gaps fell shortest in salts, while those of titanates and a tantalate were about right. The chemical potentials are bounded by the crystal's competing phases, calculated in our DFT code with r²SCAN at 0 K, and by O₂ at 1000 K and 1 bar, with free energies from CODATA and the NIST-JANAF tables. Any lower form of its own formula is ignored.", "The remaining notes are on the crystal's structure and ground state.", "In a wide-gap oxide of Ti, V, Nb, Ta, Mo or W, the gap in r²SCAN is typically 0 to 15% below the measured edge of absorption, by our tests."], "caution": "Some of these results are doubtful; see the notes after them.", "values": {"host_band_gap_eV": 5.25, "p_type_limit_above_valence_band_eV": 1.09, "n_type_limit_below_conduction_band_eV": -0.36, "growth_for_these_limits": "the best for each doping", "are_only_lower_bounds": true}, "structure": {"origin_choice": 2, "cell": {"a": 5.411, "c": 11.984}, "sites": [["Sr", "4a", 0, 0.25, 0.125], ["Mo", "4b", 0, 0.25, 0.625], ["O", "16f", 0.1379, 0.0137, 0.7065]], "relaxed_in": "r²SCAN", "starting_structure": "a measured one from the Crystallography Open Database"}, "ground_state": {"method": "r²SCAN", "program": "our DFT code", "energy_above_hull_meV_per_atom": 0, "magnetic_order": "none"}, "notes_on_the_results": {"notes": ["p-type limit: 1.09 eV, counted from the valence-band top into the gap. With the Fermi level there, the MoO₄ vacancy (2+) and Mo on Sr (4+) cost nothing. This is in the growth that favours p-type doping most, with chemical potentials, counted from the elements at 0 K, of −7.24 eV for Sr, −4.98 eV for Mo and −1.10 eV for O, in equilibrium with O₂ gas at 1000 K and 1 bar.", "In that growth, with the Fermi level at the valence-band top, the formation energies, in the order in which the donors would pin it, are −2.18 eV for the MoO₄ vacancy (2+), −4.36 eV for Mo on Sr (4+), −3.04 eV for Mo on Sr (3+, spin 1/2), −1.64 eV for the O vacancy (2+), −2.82 eV for interstitial Mo (5+, spin 1/2), −3.25 eV for interstitial Mo (6+), −1.84 eV for Sr on O (4+), −0.40 eV for Mo on O (5+, spin 1/2), 0.64 eV for Mo on O (4+), 0.62 eV for Sr on O (3+, spin 1/2), 1.16 eV for interstitial Sr (2+), 0.70 eV for the O vacancy (+, spin 1/2), 2.60 eV for Mo on O (3+, spin 1/2), 8.41 eV for O on Mo (4+), 4.54 eV for O on Sr (2+), 4.84 eV for Sr on O (2+), 7.29 eV for O on Mo (3+, spin 3/2), 5.04 eV for Mo on O (2+), 6.92 eV for O on Mo (2+), 4.51 eV for O on Sr (+, spin 1/2), 4.77 eV for interstitial Sr (+, spin 1/2), 7.81 eV for O on Mo (+, spin 1/2), 7.93 eV for Mo on O (+, spin 1/2) and 8.85 eV for Sr on O (+, spin 1/2). Where a defect costs more at a greater charge, by these energies it never takes that charge with the Fermi level in the gap. For a lower form of O on Mo (3+, spin 3/2), Mo on O (6+) and Mo on O (8+) there is only a rough estimate from PBEsol, by which each would pin the Fermi level later. Around the MoO₄ vacancy (2+), its 8 nearest Sr (at first 3.83 to 4.04 Å away) move about 0.1 Å outwards, and its 4 nearest Mo (at first 4.04 Å away) move about 0.05 Å inwards, counted from where the ion's middle was.", "n-type limit: −0.36 eV, counted from the conduction-band bottom into the gap, and so inside the band. Only with the Fermi level there would the Sr vacancy (2−) and Sr on Mo (4−) cost nothing. In a gap this wide, the error in that edge leaves it open whether n-type doping is hindered. This is in the growth that favours n-type doping most, with chemical potentials, counted from the elements at 0 K, of −3.06 eV for Sr, 0.00 eV for Mo and −3.39 eV for O, in equilibrium with elemental Mo.", "In that growth, with the Fermi level at the conduction-band bottom, the formation energies, in the order in which the acceptors would pin it, are 0.72 eV for the Sr vacancy (2−), 1.43 eV for Sr on Mo (4−), 1.02 eV for interstitial O (2−), 4.79 eV for the Mo vacancy (6−), 3.54 eV for O on Sr (4−), 3.75 eV for Sr on Mo (3−, spin 1/2), 6.46 eV for the Mo vacancy (5−, spin 1/2), 4.25 eV for O on Sr (3−, spin 1/2), 9.34 eV for O on Mo (6−), 9.19 eV for O on Mo (5−, spin 1/2), 10.14 eV for O on Mo (4−), 7.67 eV for Sr on O (3−, spin 1/2), 5.17 eV for Mo on O (2−), 2.82 eV for interstitial O (−, spin 1/2), 6.20 eV for O on Sr (2−), 10.90 eV for O on Mo (3−, spin 1/2), 7.75 eV for Sr on O (2−), 4.16 eV for Mo on O (−, spin 1/2), 6.20 eV for Sr on O (−, spin 1/2), 13.31 eV for O on Mo (2−), 8.56 eV for O on Sr (−, spin 1/2) and 14.99 eV for O on Mo (−, spin 3/2). Where a defect costs more at a greater charge, by these energies it never takes that charge with the Fermi level in the gap. Around the Sr vacancy (2−), its 8 nearest O (at first 2.58 to 2.61 Å away) move about 0.2 Å outwards.", "O on Sr (4+) and O on Sr (3+) are left out, since each doesn't hold that charge here, and takes electrons from the valence band or from distant atoms. O on Mo (8−), O on Mo (7−), Sr on O (4−), Mo on O (4−) and Mo on O (3−) are left out, since each doesn't hold that charge here, and gives electrons to the conduction band or to distant atoms. Whether a defect holds a charge was tested only in PBEsol or r²SCAN, so a state that is left out might be held with the Fermi level between r²SCAN's band edge and HSE06's. The n-type limit lies beyond r²SCAN's own band edge, so such a state could pin the Fermi level sooner. One of the runs for O on Mo (2+) gave no usable energy, so a cheaper form may have been missed. A hole or an electron in a wide orbital that is made of a band's own states is taken to move with that band's edge from r²SCAN to HSE06. The formation energies above include that change, which is 1.43 eV for O on Mo (4+), 0.71 eV for O on Mo (3+, spin 3/2), 0.76 eV for Sr on O (2−), 0.76 eV for Sr on O (3−, spin 1/2) and 0.76 eV for Mo on O (2−).", "A self-trapped electron in the perfect crystal, which isn't counted here, costs nothing with the Fermi level 0.76 eV below the conduction-band bottom, so by this method it pins the Fermi level there first.", "The remaining notes are on the crystal's structure and ground state.", "Learned potentials relaxed some other structures of this formula and put them higher, and DFT didn't calculate them, so one may still be lower."]}, "run_times": {"this_property": ["Our DFT code, r²SCAN single point (12 atoms, 75 k-points): 3 s on 4 vCPUs (AMD EPYC).", "Our DFT code, HSE06 single point with band energies (12 atoms, 32 k-points, bands at 1 k-point): 15 s on 16 vCPUs (AMD EPYC).", "Our DFT code, r²SCAN single point with band energies (12 atoms, 128 k-points, bands at 4 k-points): 11 s on 4 vCPUs (AMD EPYC).", "Our DFT code, r²SCAN DFPT Γ-point phonons, permittivity and Born charges with their ground state (12 atoms, 75 k-points, 75-point k-mesh for the density and further k-points of its own for the field's response): 11 s on 16 vCPUs (AMD EPYC).", "pydefect, finite-size charge corrections, 130 runs: 2 to 4 s each on 4 vCPUs (Intel Xeon), summing to 4.5 min.", "Its runs, timed or not, include those on the perfect crystal, and any on an element, but not those behind its hull of competing phases."]}}